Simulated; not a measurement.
{"formula": "Cu2SiTe3", "space_group": "Imm2", "property": "electron–phonon coupling and superconductivity", "method": {"name": "An attempt at harmonic phonons and their coupling to the electrons by linear response in r²SCAN, without spin–orbit coupling, and then at the isotropic Eliashberg equations, with an assumed μ* of 0.13, the conventional value (arXiv:cond-mat/9604124), which we take at the phonons' root mean square energy", "program": "dft"}, "notes": ["The second relaxation and the linear response have no dispersion forces.", "The remaining notes are on the crystal's structure and ground state.", "r²SCAN+rVV10 puts Cu's and Ag's filled d levels too high, so such a compound's gap is typically 0.6 to 1.1 eV too narrow, and can close."], "caution": "Some of these results are doubtful; see the notes after them.", "structure": {"cell": {"a": 4.212, "b": 12.439, "c": 5.872}, "sites": [["Cu", "4d", 0, 0.3338, 0], ["Si", "2a", 0, 0, 0.0266], ["Te", "2b", 0, 0.5, 0.2564], ["Te", "4d", 0, 0.1693, 0.2599]], "relaxed_in": "r²SCAN+rVV10", "starting_structure": "a calculated one from the Materials Project"}, "values": {"electron_phonon_coupling_lambda": null, "superconducting_temperature_K": null}, "ground_state": {"method": "r²SCAN+rVV10", "program": "dft", "energy_above_hull_meV_per_atom": 24, "magnetic_order": "none"}, "notes_on_the_results": {"notes": ["No value is given. It is a semimetal or a poor metal, with a plasma energy of 1.1 eV in r²SCAN, whose few carriers depend too much on the functional and the mesh.", "The run's numbers follow all the same. They may be far off.", "The DFT code relaxed the crystal again in r²SCAN, where its volume is 1.5% larger. Linear response gave its harmonic phonons and their coupling to the electrons, on a mesh that stands for a supercell 13 Å wide. The electrons' smearing of 0.4 eV, with which the phonons were calculated, can hide a weak charge-density wave. For the sums over the Fermi surface, the phonons and their coupling were interpolated onto a much denser mesh.", "Coupling: λ = 0.15, with 0.13 states per eV per atom at r²SCAN's Fermi level. The phonons that couple have a logarithmic mean of 13.4 meV and a root mean square of 23.6 meV, so λ⟨ω²⟩ = 84 meV². That product goes inversely as the mass of the atoms that move, so it weighs light atoms most, and compares the strength of scattering only between crystals of like masses. The highest phonon is 45.3 meV.", "Phonons under 9.6 meV give half of λ. By wavevector, the 6% of the zone that couples most strongly gives half. The three lowest of the 18 branches give 22%. By the atoms that move, Cu gives 0.03, Si gives 0.05 and Te gives 0.07.", "Transition: the isotropic Eliashberg equations give none down to 0.1 K with an assumed repulsion of μ* = 0.13, or even 0.10.", "The coupling makes the electrons 1 + λ = 1.15 times as heavy, and with that their heat capacity over the temperature is γ = 2.07 mJ/(mol K²) per formula unit. The bands alone give a plasma energy of E = 1.1 eV and a Fermi speed of v = 0.31 × 10⁶ m/s, in the mean over directions. With no isotropic transition, no gap, penetration depth or coherence length is given.", "With an eighth of the points on the mesh for the Fermi surface, λ comes out within 1%. The full mesh's density of states is within 3% of the converged one. The phonons' own mesh wasn't refined. The phonons were calculated directly at none of the wavevectors that would double the primitive cell, so an instability there could be missed."], "on_the_method": {"known_error": "In our tests on 39 superconductors it gave 0.3 to 5.5 times the measured transition temperature, and typically 1.3 times, on 20 its λ was typically 1.5 times the value inferred from experiment, and a few metals that hardly superconduct, or don't, got transitions of up to 12 K. Those runs had passed the checks that this one failed."}}, "run_times": {"this_property": ["r²SCAN single point, 2 runs (6 atoms): 7 s (64 k-points) and 23 s (560 k-points) on 4 vCPUs (Intel Xeon).", "r²SCAN relaxation (6 atoms, 243 k-points, 7 steps): 24 s on 4 vCPUs (Intel Xeon).", "r²SCAN DFPT electron–phonon coupling with its ground state, Boltzmann resistivity and Eliashberg equations (6 atoms, 243 k-points, 9-point q-mesh, 4,608-point fine k- and q-mesh): 75 min on 60 vCPUs (Intel Xeon).", "Together these used 75 vCPU-hours."]}}